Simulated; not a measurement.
{"property": "migration barrier of a dopant or an impurity", "host": "MoS2", "host_structure": "bulk 2H", "guest": "Li", "defect": "interstitial Li", "charge": 1, "unpaired_electrons": 0, "choice_of_charge": "Only this charge was tried. It needn't be the stable one at a given Fermi level.", "definition": "The highest point of the lowest path that was found on which the guest can travel without end in at least one direction, counted from the defect's lowest form (a form is a relaxed local minimum), at a fixed charge and spin. As for diffusion in equilibrium, the path needn't pass through that form, though a guest that starts there has to get out of it first. The guest may take a host atom's site while that atom stays beside it (within 3.3 Å for the lowest form, unless the path has a lower one, and about 4.7 Å on the way, or 0.3 Å more in the larger cell). It leaves out the energy to form the defect, and any trapping at others.", "method": "Plane-wave PAW DFT in our DFT code, on the host's measured lattice (Physical Review B 65, 092105, 2002), with the supercell fixed and all atoms free, but for one far atom in each layer, whose two coordinates along the layer were fixed to keep the layers in register. Forms were relaxed from many starts and joined by climbing-image elastic bands, in r²SCAN at 420 eV, in 72 sites with one mean-value k-point. The search then went on from its low forms and hops in 192 sites with one mean-value k-point. In all it took 54 relaxations and 19 bands in r²SCAN. r²SCAN's barrier is from single points on the deciding structures, at 520 eV with 2×2×2 k-points. HSE06's adds to each of those the change from r²SCAN to HSE06 in the 72-site cell, where both relaxed the forms and the bands. HSE06 had no search of its own. The barrier has no spin polarisation. Single points at 420 eV, with the searches' k-points, then tested the lowest form and the highest saddle against r²SCAN's triplet and, if that lay under 2.5 eV above, against a start with opposite spins. Warnings about magnetism can come from those. A charged cell has a uniform background, and no correction, which would nearly cancel in a barrier. There is no zero-point, thermal, spin–orbit or added dispersion term.", "known_errors": "Against measured barriers of interstitials, r²SCAN missed 13 in covalent semiconductors, mostly silicon, by 0.11 eV on average (at worst 0.75 too low); 5 of H, Li and He in TiO₂, SnO₂ and In₂O₃ by 0.42 eV on average (at worst 1.15 too low); and 10 loosely measured ones, most in nitrides, by 0.43 eV on average (at worst 1.15 too low). HSE06 did about as well. None was of a halogen or in HfO₂, ZrO₂ or Al₂O₃, and a measured barrier can include trapping or be along a harder direction. The search can miss a lower form or path. A second one, with other random starts and twice the effort, moved 3 of 97 barriers by over 0.1 eV. VASP, on the same structures, came within 0.02 eV of 18 r²SCAN barriers of closed-shell defects in hosts with a gap, on average, and 0.11 at worst.", "migration_barrier_eV": {"r2SCAN": 0.53, "HSE06": 0.46}, "r2SCAN_barrier_is_for_travel": "within the (0 0 1) plane", "directions": {"about": "These are r²SCAN's as relaxed, and those by extent count from form A. Directions and planes are in the conventional cell, and stand for their equivalents, which together may span more dimensions than one path does. All but the lowest had a lighter search, and so are upper bounds.", "r2SCAN_barriers_by_extent_of_travel_eV": {"within the (0 0 1) plane": 0.53}}, "path": {"about": "Structures and energies here are r²SCAN's as relaxed, before the final single points, and energies count from form A. A letter stands for all of a form's copies by symmetry, and a hop may be taken either way. Up to five of the lowest forms are listed, with those on the path. Other atoms than those named may lie well off their sites.", "forms": {"A": {"r2SCAN_energy_eV": 0.0, "is": "Li between the sites. Nearest to the guest are 6 S at 2.43 Å."}, "B": {"r2SCAN_energy_eV": 0.43, "is": "Li between the sites. Nearest to the guest are 4 S at 2.14 to 2.26 Å."}}, "hops": [{"hop": 1, "between": ["B", "A"], "largest_moves": "Li by 1.9 Å", "r2SCAN_energies_along_it_eV": [0.43, 0.53, 0.35, 0.1, 0.0], "is_the_highest": true}], "a_sequence_of_hops_that_repeats": [1, 1], "at_the_highest_saddle": "Nearest to the guest are 3 S at 2.14 to 2.19 Å."}, "r2SCAN_as_relaxed_by_sites_in_the_supercell_eV": {"72": 0.55, "192": 0.53, "72, for the larger cell's form and saddle": 0.55}, "structures": {"about": "The cells are the host's measured ones. The atoms are those within 4.5 Å of the guest, in Å from it, as r²SCAN relaxed them. The saddle needn't lie beside the lowest form.", "space_group": "P6_3/mmc (194)", "conventional_cell_ang": [[3.169, 0.0, 0.0], [-1.585, 2.744, 0.0], [0.0, 0.0, 12.324]], "supercell_ang": [[12.676, 0.0, 0.0], [-6.338, 10.978, 0.0], [0.0, 0.0, 24.648]], "lowest_form": ["Li 0.00 0.00 0.00", "S 0.00 1.84 1.58", "S 1.60 0.92 -1.58", "S 0.00 -1.85 -1.58", "S -1.60 0.92 -1.58", "S 1.60 -0.93 1.58", "S -1.60 -0.93 1.58", "Mo 1.59 0.92 3.13", "Mo -1.59 0.92 3.13", "Mo 0.00 1.84 -3.13", "Mo 1.59 -0.92 -3.13", "Mo -1.59 -0.92 -3.13", "Mo 0.00 -1.84 3.13", "S 3.17 1.83 1.56", "S -3.17 1.83 1.56", "S 3.17 -1.83 -1.56", "S 0.00 3.66 -1.56", "S -3.17 -1.83 -1.56", "S 0.00 -3.66 1.56"], "highest_saddle": ["Li 0.00 0.00 0.00", "S 0.00 -0.67 -2.03", "S -1.66 0.37 1.39", "S 1.66 0.37 1.39", "S 0.00 -2.38 1.31", "Mo 0.00 -0.56 2.90", "S -1.58 2.10 -1.88", "S 1.58 2.10 -1.88", "S 0.00 3.07 1.33", "S -3.16 -0.61 -1.88", "S 3.16 -0.61 -1.88", "Mo -1.60 0.30 -3.48", "Mo 1.61 0.30 -3.48", "Mo -1.59 2.19 2.90", "Mo 1.59 2.19 2.90", "S -1.58 -3.36 -1.88", "S 1.58 -3.36 -1.88", "S -3.18 -2.40 1.31", "S 3.18 -2.40 1.31", "Mo 0.00 -2.49 -3.49", "Mo -3.19 -0.59 2.90", "Mo 3.20 -0.59 2.90"]}, "warnings_in_any_run_including_those_set_aside": {"cutoff_below_recommended": "The cutoff of 420 eV is below the recommended 500 eV.", "neb_end_point": "The first end point has a residual force of 0.0792 eV/Å, so the barrier from this end point is underestimated.", "lost_moment": "An atom or the cell lost its initial magnetic moment.", "no_starting_moments": "The calculation may have missed a lower-energy magnetic state."}, "run_times": ["a first look at one charge, with several r²SCAN relaxations side by side, in our DFT code (73 atoms): 207 s on 16 vCPUs (AMD EPYC).", "a stretch of the search, which is many r²SCAN relaxations and elastic bands, in our DFT code, 2 runs (73 to 193 atoms): 1,886 to 2,414 s each on 16 vCPUs (AMD EPYC).", "r²SCAN single point, in our DFT code, 2 runs (73 atoms): 21 to 24 s each on 16 vCPUs (AMD EPYC).", "r²SCAN single point, at the higher cutoff and on the finer mesh, in our DFT code, 2 runs (193 atoms): 221 to 271 s each on 16 vCPUs (AMD EPYC).", "relaxations in r²SCAN and then in HSE06, in our DFT code (73 atoms): 86 s on 16 vCPUs (AMD EPYC).", "elastic bands in r²SCAN and then in HSE06, with their ends' relaxations, in our DFT code (73 atoms): 280 s on 16 vCPUs (AMD EPYC).", "HSE06 single point, in our DFT code (73 atoms): 65 s on 16 vCPUs (AMD EPYC).", "r²SCAN single points that test a closed shell against spin-polarised states, in our DFT code (193 atoms): 585 s on 16 vCPUs (AMD EPYC).", "r²SCAN and HSE06 single points that test a closed shell against spin-polarised states, in our DFT code, 2 runs (73 atoms): 403 to 490 s each on 16 vCPUs (AMD EPYC)."]}